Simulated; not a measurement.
{"series": "Grain boundaries in Pt (fcc): twist on (111)", "what_changes": "the twist angle", "about": "These values are gathered from the members' own records, and the series may have further members that aren't given here. A pair of members is compared in the methods that have both. The methods disagree on it if two put it in opposite orders, each by more than any stated margin, and it's otherwise too close to tell if one is within that margin. Signs are counted likewise. A percentage is null where the mean size is within the margin. Agreement between methods doesn't show that they're right.", "quantities": [{"quantity": "the boundary's energy, in J/m²", "methods_and_checks": ["DFT at 0 K in the DFT code, on the lowest form that a search with potentials found, but for any that was set aside. The parted faces keep the boundary's repeat, with no larger reconstruction, and may keep part of the boundary. This sort missed its lab check, of clean boundaries in metals. The median of three of our higher-energy boundaries stood for a polycrystal. The energies were measured hot, and ours are at 0 K. Works of separation are unchecked."], "members": [{"member": "21.8°, Σ21 (111) twist boundary"}, {"member": "38.2°, Σ7 (111) twist boundary"}, {"member": "60.0°, Σ3 (111)[1-10] symmetric tilt boundary"}]}, {"quantity": "the work of separation, in J/m²", "methods_and_checks": ["DFT at 0 K in the DFT code, on the lowest form that a search with potentials found, but for any that was set aside. The parted faces keep the boundary's repeat, with no larger reconstruction, and may keep part of the boundary. This sort missed its lab check, of clean boundaries in metals. The median of three of our higher-energy boundaries stood for a polycrystal. The energies were measured hot, and ours are at 0 K. Works of separation are unchecked."], "members": [{"member": "21.8°, Σ21 (111) twist boundary"}, {"member": "38.2°, Σ7 (111) twist boundary"}, {"member": "60.0°, Σ3 (111)[1-10] symmetric tilt boundary"}]}, {"quantity": "the excess volume, in Å³/Å²", "methods_and_checks": ["DFT at 0 K in the DFT code, on the lowest form that a search with potentials found, but for any that was set aside. The parted faces keep the boundary's repeat, with no larger reconstruction, and may keep part of the boundary. This sort missed its lab check, of clean boundaries in metals. The median of three of our higher-energy boundaries stood for a polycrystal. The energies were measured hot, and ours are at 0 K. Works of separation are unchecked."], "members": [{"member": "21.8°, Σ21 (111) twist boundary"}, {"member": "38.2°, Σ7 (111) twist boundary"}, {"member": "60.0°, Σ3 (111)[1-10] symmetric tilt boundary"}]}]}